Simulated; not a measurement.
{"formula": "La2Mn3RhP4", "space_group": "P-4m2", "property": "Bader charges", "method": {"name": "r²SCAN, with Bader's analysis of the density", "program": "our DFT code", "known_error": "In our tests on over 100 crystals, our DFT code's and VASP's mean charges of an element differed by 0.01 e in the median, and by about 0.3 e at most, in perchlorates, where our DFT code's match a calculation with all the electrons."}, "notes": ["Sites are numbered by element in the order of the structure's list, and are given only where an element's atoms differ by 0.05 e or more.", "A Bader charge is not an oxidation state: in a salt it's usually smaller, and in an alloy it also counts how the atoms share the space.", "Our own script averages the atoms' charges, and gives any maximum of the density on a bond between two like atoms of a non-metal or metalloid to those atoms.", "Electrons between the atoms, as in an electride, count as an atom's unless the density has a maximum there.", "The remaining notes are on the crystal's structure and ground state.", "r²SCAN can give a metal moments that are too large, or that the real one lacks, and can choose the wrong order."], "caution": "The crystal's structure or ground state is in some doubt; see the notes after the results.", "structure": {"cell": {"a": 3.942, "c": 11.756}, "sites": [["La", "2g", 0, 0.5, 0.2591], ["Mn", "1a", 0, 0, 0], ["Mn", "1b", 0.5, 0.5, 0], ["Mn", "1c", 0.5, 0.5, 0.5], ["Rh", "1d", 0, 0, 0.5], ["P", "2g", 0, 0.5, 0.6156], ["P", "2g", 0, 0.5, 0.8832]], "relaxed_in": "r²SCAN", "starting_structure": "a calculated one, made by putting other elements into a structure from the Materials Project or the Crystallography Open Database and relaxing it with the learned potential PET-OMat"}, "values": {"mean_charges_e": {"La": 1.55, "Mn": 0.78, "Rh": -0.45, "P": -1.25}, "charges_of_unlike_sites_e": {"Mn1": 0.74, "Mn2": 0.73, "Mn3": 0.86, "P1": -1.04, "P2": -1.45}, "mean_basin_volumes_Å3": {"La": 22.0, "Mn": 11.8, "Rh": 17.5, "P": 21.4}}, "ground_state": {"method": "r²SCAN", "program": "our DFT code", "energy_above_hull_meV_per_atom": 52, "magnetic_order": "ferrimagnetic", "kind_of_order_is_decided_in_this_method": false}, "notes_on_the_results": {"notes": ["The remaining notes are on the crystal's structure and ground state.", "The magnetic order is undecided, since the lowest states are too close to rank with confidence."]}, "run_times": {"this_property": ["Our DFT code, r²SCAN single point with Bader charges (10 atoms, 800 k-points, spin-polarised): 54 s on 16 vCPUs (AMD EPYC)."]}}